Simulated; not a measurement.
{"formula": "SrNiRhSn2", "space_group": "P4/nmm", "property": "optical response and colour of a metal", "method": {"name": "r²SCAN", "program": "dft", "known_error": "In our tests on 21 metals, its reflectance near 633 nm missed the measured one by 4 percentage points in the median, but by 19 to 28 in copper, TiN and AuAl₂, and in an earlier test by 38 in VN."}, "notes": ["The spectrum is that of independent particles, without local fields or spin–orbit coupling. The free electrons' damping isn't calculated, but taken as 0.1 eV. The transitions between bands are smeared by 0.1 eV, and their lifetimes, which would smooth peaks and dips, are left out.", "A reflectance is a flat surface's at normal incidence, and the colour is that of its mirror reflection in daylight. They and ε are means over polarisations. The film is free-standing and has that mean ε, and the sunlight is AM1.5G. The sphere is far smaller than the wavelength, and a value for a range is a mean over photon energy.", "The lowest plasmon is taken as the first energy at which ε₁ rises through zero with an ε₂ under 2, or under 5 if that zero is sharp. The strongest peak of energy loss can lie far higher. Over 8 eV ε₁ often grazes zero, so the plasmon can be many eV wide, and another zero could have counted. Its energy hasn't been tested against measurement."], "values": {"unscreened_plasma_energy_of_free_electrons_eV": 3.92, "least_unscreened_plasma_energy_over_polarisations_eV": 3.32, "polarisation_of_plasmon_and_onset": "across c", "lowest_plasmon_eV": 13.07, "interband_onset_eV": null, "reflectance_percent": {"450 nm": 47, "550 nm": 51, "633 nm": 58, "650 nm": 59}, "permittivity_at_633_nm": {"ε1": -5.9, "ε2": 13}, "interband_ε2": {"0.5 eV": 53, "0.75 eV": 50, "1 eV": 37, "1.25 eV": 30, "1.5 eV": 24, "2 eV": 12, "3 eV": 7.4, "5 eV": 5.9}, "plasmonic_quality_−ε1/ε2_at_633_nm": 0.46, "colour_CIELAB": {"L*": 77, "a*": 4, "b*": 6, "C*": 7}, "sunlight_absorbed_by_an_opaque_piece_percent": 40, "daylight_through_a_10_nm_film_percent": 37, "width_of_hyperbolic_range_eV": 0.0, "absorption_of_a_small_sphere_in_water_um2_per_um3": {"400 to 700 nm": 26, "700 to 1350 nm": 5.3}, "mean_interband_ε2_from_800_to_2500_nm": 39}, "structure": {"origin_choice": 2, "cell": {"a": 4.472, "c": 10.631}, "sites": [["Sr", "2c", 0.25, 0.25, 0.2476], ["Ni", "2c", 0.25, 0.25, 0.6248], ["Rh", "2a", 0.75, 0.25, 0], ["Sn", "2b", 0.75, 0.25, 0.5], ["Sn", "2c", 0.25, 0.25, 0.8691]], "relaxed_in": "r²SCAN", "starting_structure": "a calculated one from the Open Quantum Materials Database"}, "ground_state": {"method": "r²SCAN", "program": "dft", "energy_above_hull_meV_per_atom": 0, "magnetic_order": "none"}, "notes_on_the_results": {"notes": ["The free electrons' plasma energy is 3.92 eV (4.2 across c and 3.3 along c). The plasmon is given for light polarised across c, where the crystal conducts best. That polarisation's ε₁ first rises through zero at 3.41 eV, but with an ε₂ of 7.0 that is too damped to count as a plasmon. The lowest zero that is sharp, or has little loss, is the plasmon at 13.07 eV.", "Up to 8 eV, the mean ε₂ of the transitions between bands has local peaks of 60 at 0.6 eV and 8.3 at 3.7 eV. For light polarised across c, the ε₂ of the transitions between bands is already over 1 at 0.3 eV, the lowest energy that is looked at, so no onset is given. A clear window, in which it stays under 1 just above the plasmon, is looked for only where the plasmon lies under 5 eV.", "At 633 nm, depending on the polarisation, it reflects 56% across c and 61% along c, a contrast of 5 points.", "Between 0.5 and 5 eV, a small sphere of it in water absorbs with its most prominent peak at 3.19 eV, where its cross-section for each volume is 40 μm² per μm³ and ε is −1.8 + 7.2i for the polarisation that absorbs most. By 5 eV that cross-section has risen further, to 79. The sphere's plasmon needs ε₁ near −3.5 and a small ε₂.", "From 3.63 eV to 4.56 eV, ε₁ is negative for one polarisation and positive for another, and that is the widest of several such stretches. But to count as hyperbolic it has to be larger in size than ε₂ in both, and no such range is 0.05 eV wide. Within that stretch it comes nearest at 4.24 eV, where ε is −1.7 + 6.8i across c and 3.5 + 8.4i along c."]}, "run_times": {"this_property": ["r²SCAN single point with independent-particle optics (10 atoms, 294 k-points, 147-point k-mesh for the optics, 167 bands, k·p interpolation between the k-points): 1.8 min on 4 vCPUs (AMD EPYC)."]}}